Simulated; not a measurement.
{"formula": "ThOS", "space_group": "P4/nmm", "property": "relaxed structure and ground state", "method": {"name": "PBE", "program": "VASP 6.6.1", "in_general": "The crystal is relaxed with density functional theory in VASP, a plane-wave PAW code, using PBE, a GGA functional, with spin. DFT starts from a learned potential's guess (PET-MAD or PET-OMat) where that lies near the starting structure, and from the starting structure too where the guess goes far. A few collinear magnetic orders are tried wherever a moment survives, and the relaxation keeps the starting symmetry unless such an order lowers it. All this is at 0 K, for perfectly ordered crystals, without zero-point energy, spin–orbit coupling, a Hubbard U or long-range dispersion forces. VASP gives the energies, forces and stresses, and our own optimiser moves the atoms and the cell, with the stress corrected for the finite cutoff."}, "notes": ["Thorium has no stable isotope, so this crystal is radioactive."], "values": {"volume_Å3_per_atom": 17.95, "density_g_per_cm3": 8.64, "formation_energy_eV_per_atom": -3.025, "band_gap_eV": 1.14, "least_direct_gap_eV": 1.14, "magnetic_order": "none"}, "structure": {"origin_choice": 2, "cell": {"a": 3.98, "c": 6.796}, "sites": [["Th", "2c", 0.25, 0.25, 0.1998], ["O", "2a", 0.75, 0.25, 0], ["S", "2c", 0.25, 0.25, 0.6381]], "relaxed_in": "PBE", "starting_structure": "a measured one from the Crystallography Open Database", "before_relaxation": {"space_group": "P4/nmm", "origin_choice": 2, "cell": {"a": 3.958, "c": 6.747}, "sites": [["Th", "2c", 0.25, 0.25, 0.2008], ["O", "2a", 0.75, 0.25, 0], ["S", "2c", 0.25, 0.25, 0.6383]]}}, "measured": ["Measured at 100 K: a = 3.958 Å and c = 6.747 Å (Koscielski et al., Inorganic Chemistry, 2012; COD 4329799). The relaxed volume is 1.9% larger. In the measured cell, the relaxed fractional coordinates put every atom within 0.01 Å of its measured place."], "notes_on_the_results": {"notes": ["Relaxed ThOS: space group P4/nmm, 6 atoms in the primitive cell, 17.95 Å³ per atom, 8.64 g/cm³", "Neighbours: Th has 4 O at 2.41 Å and 5 S (1 at 2.98 and 4 at 3.02 Å) [1 more S at 3.82 Å]. O has 4 Th at 2.41 Å. S has 5 Th (1 at 2.98 and 4 at 3.02 Å). The shortest Th–Th distance is 3.91 Å.", "Formation energy: −3.025 eV per atom, from fcc Th (space group Fm-3m), O₂ molecules and orthorhombic S₈ (space group Fddd).", "Magnetism: no moments survive from a start with parallel spins.", "Band gap (PBE): 1.14 eV, direct, at Γ."]}, "run_times": {"this_calculation": ["VASP, PBE single point, 2 runs (6 atoms): 15 s (192 k-points) and 26 s (75 k-points, spin-polarised, light settings) on 16 vCPUs (AMD EPYC).", "The learned potential PET-OMat, finite-difference Hessian to precondition DFT's relaxation (6 atoms): 11 s on 4 vCPUs (AMD EPYC).", "VASP, PBE relaxation (6 atoms, 75 k-points, 3 steps): 27 s on 16 vCPUs (Intel Xeon).", "VASP, PBE single point with band energies (6 atoms, 96 k-points, bands at 81 k-points): 22 s on 16 vCPUs (AMD EPYC).", "Together these used 25 vCPU-minutes."]}}